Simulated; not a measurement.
{"formula": "Mg3AsP", "space_group": "P2_1/m", "property": "dielectric response", "method": {"name": "r²SCAN perturbation theory for the field, and r²SCAN+rVV10 finite displacements for the vibrations, at 0 K", "program": "dft", "known_error": "In our tests against measurements, in r²SCAN, electronic permittivities of main-group and closed-shell compounds were typically 4% too high (65 crystals), and static ones under 20 were 4% off (85, mostly measured at room temperature)."}, "notes": ["The indices and the reflectance, at normal incidence, hold well below the gap and above the vibrations, and the polarisability is by Clausius and Mossotti's relation. A single permittivity is a mean over directions, and the single index and the reflectance follow from the mean electronic permittivity. The principal indices are listed lowest first, and the birefringence is their spread.", "Tensors have x along a and y in the plane of a and b, and a Born tensor is that of the atom at its site's listed position, with a row for each direction of the field. An element's sites are numbered in the structure's order.", "The listed frequencies are harmonic, at Γ and transverse, with each degenerate set given once. Stability away from Γ wasn't calculated.", "The remaining notes are on the crystal's structure and ground state.", "The gap in r²SCAN+rVV10 is typically 20 to 30% too narrow, by our tests."], "structure": {"cell": {"a": 6.313, "b": 4.319, "c": 8.962, "beta": 93.84}, "sites": [["Mg", "2e", 0.0168, 0.25, 0.127], ["Mg", "2e", 0.5257, 0.25, 0.1559], ["Mg", "2e", 0.974, 0.25, 0.6229], ["As", "2e", 0.7332, 0.25, 0.8881], ["P", "2e", 0.8164, 0.25, 0.3544]], "relaxed_in": "r²SCAN+rVV10", "starting_structure": "a calculated one from the Alexandria database"}, "values": {"static_permittivity": 10.9, "electronic_permittivity": 6.35, "ionic_permittivity": 4.59, "refractive_index": 2.52, "principal_refractive_indices": [2.474, 2.513, 2.574], "birefringence": 0.1, "reflectance_below_the_gap": 0.187, "electronic_polarisability_Å3_per_formula_unit": 18.7, "static_permittivity_tensor": [[10.4, 0, -1.3], [0, 11.3, 0], [-1.3, 0, 11.1]], "electronic_permittivity_tensor": [[6.12, 0, -0.03], [0, 6.62, 0], [-0.03, 0, 6.31]], "born_charges_e": [{"site": "Mg1", "mean": 1.52, "tensor": [[1.36, 0, 0.15], [0, 1.84, 0], [-0.33, 0, 1.38]]}, {"site": "Mg2", "mean": 1.99, "tensor": [[2.54, 0, 0.22], [0, 1.91, 0], [0.38, 0, 1.51]]}, {"site": "Mg3", "mean": 1.75, "tensor": [[0.87, 0, -0.39], [0, 1.87, 0], [0.03, 0, 2.52]]}, {"site": "As", "mean": -2.77, "tensor": [[-2.82, 0, 0.19], [0, -3.31, 0], [0.37, 0, -2.19]]}, {"site": "P", "mean": -2.49, "tensor": [[-1.95, 0, -0.17], [0, -2.31, 0], [-0.45, 0, -3.22]]}], "infrared_active_frequencies_cm-1": [110, 113, 160, 174, 183, 215, 241, 287, 314, 341, 369, 395], "permittivity_that_each_adds": [0.02, 0.05, 0.86, 0.18, 0.81, 0.16, 1.06, 0.31, 0.27, 0.29, 0.07, 0.5], "other_optical_frequencies_cm-1": [101, 114, 127, 148, 155, 174, 203, 211, 225, 256, 262, 302, 344, 358, 427], "highest_polar_longitudinal_frequency_cm-1": 447}, "ground_state": {"method": "r²SCAN+rVV10", "program": "dft", "energy_above_hull_meV_per_atom": 100, "magnetic_order": "none"}, "notes_on_the_results": {"notes": ["Of the 4.59 that the ions add to the mean permittivity, 1.06 comes from the vibration at 241 cm⁻¹ (kinetic energy 71% Mg and 26% As), 0.86 from that at 160 cm⁻¹ (52% As, 37% Mg and 11% P) and 0.81 from that at 183 cm⁻¹ (71% Mg and 24% As). The polar vibrations' mean frequency, weighted by what each adds and taken over inverse squares, is 214 cm⁻¹. That leaves out those under 160 cm⁻¹, which together add only 0.08.", "The lowest optical vibration's kinetic energy is 51% Mg, 29% P and 20% As, and the highest one's 51% P and 49% Mg.", "The structure's symmetry forbids piezoelectricity."]}, "run_times": {"this_property": ["r²SCAN+rVV10 finite-difference Γ-point phonons with their ground state (10 atoms, 60 k-points): 69 s on 16 vCPUs (Intel Xeon).", "r²SCAN DFPT permittivity and Born charges with their ground state (10 atoms, 60 k-points, further k-points of its own for the field's response): 1.7 min on 16 vCPUs (Intel Xeon).", "Together these used 46 vCPU-minutes."]}}